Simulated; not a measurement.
{"formula": "HfZrIr6", "space_group": "P4/mmm", "property": "optical response and colour of a metal", "method": {"name": "r²SCAN", "program": "dft", "known_error": "In our tests on 21 metals, its reflectance near 633 nm missed the measured one by 4 percentage points in the median, but by 19 to 28 in copper, TiN and AuAl₂, and in an earlier test by 38 in VN."}, "notes": ["The spectrum is that of independent particles, without local fields or spin–orbit coupling. The free electrons' damping isn't calculated, but taken as 0.1 eV. The transitions between bands are smeared by 0.1 eV, and their lifetimes, which would smooth peaks and dips, are left out.", "A reflectance is a flat surface's at normal incidence, and the colour is that of its mirror reflection in daylight. They and ε are means over polarisations. The film is free-standing and has that mean ε, and the sunlight is AM1.5G. The sphere is far smaller than the wavelength, and a value for a range is a mean over photon energy. The dip is the lowest clear local minimum from 390 to 750 nm, and its place is only rough.", "The lowest plasmon is taken as the first energy at which ε₁ rises through zero with an ε₂ under 2, or under 5 if that zero is sharp. The strongest peak of energy loss can lie far higher. Over 8 eV ε₁ often grazes zero, so the plasmon can be many eV wide, and another zero could have counted. Its energy hasn't been tested against measurement."], "structure": {"cell": {"a": 5.585, "c": 3.949}, "sites": [["Hf", "1a", 0, 0, 0], ["Zr", "1c", 0.5, 0.5, 0], ["Ir", "2f", 0, 0.5, 0], ["Ir", "4k", 0.2489, 0.2489, 0.5]], "relaxed_in": "r²SCAN", "starting_structure": "a guess, made by putting other elements into another crystal's structure, and relaxing or resizing it with learned potentials"}, "values": {"unscreened_plasma_energy_of_free_electrons_eV": 6.0, "polarisation_of_plasmon_and_onset": "none, as they are those of the mean ε", "lowest_plasmon_eV": 13.96, "interband_onset_eV": null, "reflectance_percent": {"450 nm": 49, "550 nm": 47, "633 nm": 53, "650 nm": 53}, "permittivity_at_633_nm": {"ε1": 2.8, "ε2": 22}, "dip_in_reflectance": {"wavelength_nm": 530, "reflectance_percent": 47}, "interband_ε2": {"0.5 eV": 49, "0.75 eV": 33, "1 eV": 31, "1.25 eV": 43, "1.5 eV": 24, "2 eV": 21, "3 eV": 24, "5 eV": 15}, "colour_CIELAB": {"L*": 75, "a*": 4, "b*": -1, "C*": 4}, "sunlight_absorbed_by_an_opaque_piece_percent": 40, "daylight_through_a_10_nm_film_percent": 24, "width_of_hyperbolic_range_eV": 0.0, "absorption_of_a_small_sphere_in_water_um2_per_um3": {"400 to 700 nm": 10, "700 to 1350 nm": 5.0}, "mean_interband_ε2_from_800_to_2500_nm": 36}, "ground_state": {"method": "r²SCAN", "program": "dft", "energy_above_hull_meV_per_atom": 1, "magnetic_order": "none"}, "notes_on_the_results": {"notes": ["The mean ε₁ first rises through zero at 1.02 eV, but with an ε₂ of 37 that is too damped to count as a plasmon. The lowest zero that is sharp, or has little loss, is the plasmon at 13.96 eV.", "Up to 8 eV, the mean ε₂ of the transitions between bands has local peaks of 47 at 1.2 eV, 24 at 3.0 eV and 36 at 4.0 eV. It is already over 1 at 0.3 eV, the lowest energy that is looked at, so no onset is given. A clear window, in which it stays under 1 just above the plasmon, is looked for only where the plasmon lies under 5 eV.", "Between 0.5 and 5 eV, a small sphere of it in water absorbs with its most prominent peak at 3.36 eV, where its cross-section for each volume is 16 μm² per μm³ and ε is 4.4 + 20i. By 5 eV that cross-section has risen further, to 33. The sphere's plasmon needs ε₁ near −3.5 and a small ε₂."]}, "run_times": {"this_property": ["r²SCAN single point with independent-particle optics (8 atoms, 504 k-points, 252-point k-mesh for the optics, 151 bands, k·p interpolation between the k-points): 86 s on 4 vCPUs (AMD EPYC)."]}}